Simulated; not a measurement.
{"formula": "Tl2YP2S7", "space_group": "C2/c", "property": "band gap", "method": {"name": "HSE06, without phonons or spin–orbit coupling, but for the values that name the coupling", "program": "dft", "known_error": "In our tests on 150 semiconductors to which it gave 1 to 4 eV, HSE06 missed the measured gap by 0.3 eV on average, and was up to about 1 eV too narrow in ionic ones."}, "notes": ["HSE06's band edges were sought on its k-mesh, at points where the ground state's bands lie at or near their edges, and where its own levels pointed to a narrower gap. So a place that symmetry doesn't fix is usually taken from those bands, and is only rough.", "The change that spin–orbit coupling makes to the gap is from HSE06 made self-consistent with it.", "In our tests on 16 gaps under 4 eV, HSE06 with the coupling was 0.2 eV narrower than measured on average, and it can be 1 eV narrower in an ionic crystal.", "Coordinates of k are in the reciprocal axes of the conventional cell."], "caution": "The crystal's structure or ground state is in some doubt; see the notes after the results.", "structure": {"cell": {"a": 22.767, "b": 6.635, "c": 18.427, "beta": 121.26}, "sites": [["Tl", "8f", 0.0112, 0.0338, 0.3797], ["Tl", "8f", 0.1825, 0.4867, 0.5251], ["Y", "8f", 0.1589, 0.4503, 0.7389], ["P", "8f", 0.0502, 0.468, 0.8104], ["P", "8f", 0.1653, 0.0113, 0.1378], ["S", "8f", 0.026, 0.4716, 0.9002], ["S", "8f", 0.0994, 0.2153, 0.8077], ["S", "8f", 0.0997, 0.2273, 0.5868], ["S", "8f", 0.1023, 0.2879, 0.3067], ["S", "8f", 0.1066, 0.265, 0.1063], ["S", "8f", 0.2221, 0.042, 0.7667], ["S", "8f", 0.231, 0.0234, 0.0941]], "relaxed_in": "r²SCAN+rVV10", "starting_structure": "a calculated one from the Materials Project"}, "values": {"band_gap_eV": 3.1, "gap_type": "indirect, but nearly direct", "valence_top_at": "near k = (0.56, 0, 0.11)", "conduction_bottom_at": "near k = (0.27, 0, 0.18)", "least_direct_gap_eV": 3.12, "least_direct_gap_at": "near k = (0.49, 0, 0.13)", "band_gap_with_spin_orbit_eV": 3.04, "least_direct_gap_with_spin_orbit_eV": 3.06}, "ground_state": {"method": "r²SCAN+rVV10", "program": "dft", "energy_above_hull_meV_per_atom": 0, "band_gap_eV": 2.45, "band_gap_with_spin_orbit_eV": 2.39, "magnetic_order": "none"}, "notes_on_the_results": {"notes": ["At their nearest, the two edges' k-points lie 0.08 Å⁻¹ apart.", "The remaining notes are on the crystal's structure and ground state.", "Learned potentials relaxed some other structures of this formula and put them higher, and DFT didn't calculate them, so one may still be lower."]}, "run_times": {"this_property": ["HSE06 single point with band energies, 2 runs (48 atoms, 5 k-points): 37 s (bands at 3 k-points) and 57 s (bands at 9 k-points) on 32 vCPUs (AMD EPYC).", "HSE06+SOC single point with band energies (48 atoms, 5 k-points, bands at 3 k-points): 4.5 min on 32 vCPUs (AMD EPYC).", "Together these used 3.2 vCPU-hours."]}}